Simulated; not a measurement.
{"formula": "Sr2MgAu3Zn4", "space_group": "P-4m2", "property": "optical response and colour of a metal", "method": {"name": "r²SCAN", "program": "dft", "known_error": "In our tests on 21 metals, its reflectance near 633 nm missed the measured one by 4 percentage points in the median, but by 19 to 28 in copper, TiN and AuAl₂, and in an earlier test by 38 in VN."}, "notes": ["The spectrum is that of independent particles, without local fields or spin–orbit coupling. The free electrons' damping isn't calculated, but taken as 0.1 eV. The transitions between bands are smeared by 0.1 eV, and their lifetimes, which would smooth peaks and dips, are left out.", "A reflectance is a flat surface's at normal incidence, and the colour is that of its mirror reflection in daylight. They and ε are means over polarisations. The film is free-standing and has that mean ε, and the sunlight is AM1.5G. The sphere is far smaller than the wavelength, and a value for a range is a mean over photon energy.", "r²SCAN puts the filled d bands of Au too high, so any transitions from them begin too low, in a true metal by some tenths of an eV.", "The lowest plasmon is taken as the first energy at which ε₁ rises through zero with an ε₂ under 2, or under 5 if that zero is sharp. The strongest peak of energy loss can lie far higher. Over 8 eV ε₁ often grazes zero, so the plasmon can be many eV wide, and another zero could have counted. Its energy hasn't been tested against measurement."], "structure": {"cell": {"a": 4.279, "c": 11.679}, "sites": [["Sr", "2g", 0, 0.5, 0.2597], ["Mg", "1a", 0, 0, 0], ["Au", "1b", 0.5, 0.5, 0], ["Au", "2g", 0, 0.5, 0.6326], ["Zn", "1c", 0.5, 0.5, 0.5], ["Zn", "1d", 0, 0, 0.5], ["Zn", "2g", 0, 0.5, 0.8566]], "relaxed_in": "r²SCAN", "starting_structure": "a calculated one from the Alexandria database"}, "values": {"unscreened_plasma_energy_of_free_electrons_eV": 5.23, "least_unscreened_plasma_energy_over_polarisations_eV": 3.85, "polarisation_of_plasmon_and_onset": "across c", "lowest_plasmon_eV": 9.39, "interband_onset_eV": null, "reflectance_percent": {"450 nm": 66, "550 nm": 73, "633 nm": 74, "650 nm": 73}, "permittivity_at_633_nm": {"ε1": -16, "ε2": 14}, "interband_ε2": {"0.5 eV": 71, "0.75 eV": 45, "1 eV": 30, "1.25 eV": 24, "1.5 eV": 21, "2 eV": 13, "3 eV": 4.7, "5 eV": 4.7}, "plasmonic_quality_−ε1/ε2_at_633_nm": 1.1, "colour_CIELAB": {"L*": 88, "a*": -1, "b*": 5, "C*": 5}, "sunlight_absorbed_by_an_opaque_piece_percent": 27, "daylight_through_a_10_nm_film_percent": 33, "width_of_hyperbolic_range_eV": 0.0, "absorption_of_a_small_sphere_in_water_um2_per_um3": {"400 to 700 nm": 26, "700 to 1350 nm": 4.2}, "mean_interband_ε2_from_800_to_2500_nm": 36}, "ground_state": {"method": "r²SCAN", "program": "dft", "energy_above_hull_meV_per_atom": 51, "magnetic_order": "none"}, "notes_on_the_results": {"notes": ["The free electrons' plasma energy is 5.23 eV (5.8 across c and 3.9 along c). The plasmon is given for light polarised across c, where the crystal conducts best. That polarisation's ε₁ first rises through zero at 4.62 eV, but with an ε₂ of 3.5 that is too damped to count as a plasmon. With such a loss a zero counts only if its width is under a fifth of its energy, and this one's width is 2.47 eV. The lowest zero that is sharp, or has little loss, is the plasmon at 9.39 eV.", "Up to 8 eV, the mean ε₂ of the transitions between bands has a local peak of 4.8 at 5.2 eV. For light polarised across c, the ε₂ of the transitions between bands is already over 1 at 0.3 eV, the lowest energy that is looked at, so no onset is given. A clear window, in which it stays under 1 just above the plasmon, is looked for only where the plasmon lies under 5 eV.", "At 633 nm, depending on the polarisation, it reflects 72% across c and 78% along c, a contrast of 6 points.", "Between 0.5 and 5 eV, a small sphere of it in water absorbs with its most prominent peak at 3.84 eV, where its cross-section for each volume is 96 μm² per μm³ and ε is −2.6 + 3.7i for the polarisation that absorbs most. The sphere's plasmon needs ε₁ near −3.5 and a small ε₂.", "From 4.63 eV to 4.86 eV, ε₁ is negative for one polarisation and positive for another. But to count as hyperbolic it has to be larger in size than ε₂ in both, and no such range is 0.05 eV wide. Within that stretch it comes nearest at 4.72 eV, where ε is 0.15 + 3.9i across c and −1.0 + 5.6i along c."]}, "run_times": {"this_property": ["r²SCAN single point with independent-particle optics (10 atoms, 294 k-points, 147-point k-mesh for the optics, 144 bands, k·p interpolation between the k-points): 69 s on 4 vCPUs (AMD EPYC)."]}}